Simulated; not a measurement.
{"formula": "YPt7P2", "space_group": "I4/mmm", "property": "electric field gradients and quadrupole couplings", "method": {"name": "r²SCAN", "program": "dft", "known_error": "In our tests on 74 crystals, 83 quadrupole couplings of various elements lay typically 10% from the measured ones, and within 25% four times in five, though small ones can be far off."}, "notes": ["The gradients are for atoms at rest. Vzz is the tensor's principal value of largest size. A site's number counts its element's sites in the structure's order.", "Spin–orbit coupling is left out, which can move the gradients at and beside Pt. In our tests it moved some heavy elements' by next to nothing, and Bi's in Bi₂Se₃ by over half."], "caution": "Some of these results are doubtful; see the notes after them.", "values": {"sites": {"Y": {"Vzz_1e21_V_per_m2": 0.25, "asymmetry": 0.0}, "Pt1": {"Vzz_1e21_V_per_m2": null}, "Pt2": {"Vzz_1e21_V_per_m2": null}, "Pt3": {"Vzz_1e21_V_per_m2": null}, "P": {"Vzz_1e21_V_per_m2": 1.0, "asymmetry": 0.0, "Vzz_axis": "along c"}}}, "structure": {"cell": {"a": 3.997, "c": 20.175}, "sites": [["Y", "2a", 0, 0, 0], ["Pt", "2b", 0, 0, 0.5], ["Pt", "4d", 0, 0.5, 0.25], ["Pt", "8g", 0, 0.5, 0.1076], ["P", "4e", 0, 0, 0.3257]], "relaxed_in": "r²SCAN", "starting_structure": "a calculated one from the Alexandria database"}, "ground_state": {"method": "r²SCAN", "program": "dft", "energy_above_hull_meV_per_atom": 63, "magnetic_order": "none"}, "notes_on_the_results": {"notes": ["In 10²¹ V/m², Vzz comes out as −11.5 (asymmetry 0.00) at Pt1, −1.46 (asymmetry 0.00) at Pt2 and −2.97 (asymmetry 0.14) at Pt3. That isn't given as a value, since it's what is left of large parts that cancel, on which our codes have disagreed.", "By Löwdin's projections, P's p orbital along the axis of Vzz holds 1.16 electrons, and the two across it 1.19 each on average. These counts move charge from anions to cations, so they compare only between sites with like neighbours, and to about 0.03 electron. In our tests an imbalance of under 0.2 electron followed the gradient poorly.", "At Y, a coarser mesh of k-points may change the gradient by up to a quarter, or by 0.04 × 10²¹ V/m² where it is small."]}, "run_times": {"this_property": ["r²SCAN single point with electric field gradients (10 atoms, 2,700 k-points): 16 s on 16 vCPUs (AMD EPYC).", "r²SCAN single point with electric field gradients (10 atoms, 1,152 k-points): 30 s on 4 vCPUs (AMD EPYC).", "r²SCAN single point (10 atoms, 675 k-points): 30 s on 4 vCPUs (AMD EPYC).", "Together these used 8.3 vCPU-minutes."]}}